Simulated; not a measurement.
{"formula": "RbKNbF6", "space_group": "P-31c", "property": "magnetic ground state among collinear orders", "method": {"name": "r²SCAN", "program": "dft", "known_error": "On insulators without a U in our tests, it told rightly whether a magnet has a net moment or is an antiferromagnet in 124 of 135, missed measured ordered moments by 0.4 μB on average, and gave an order to 9 of 22 that really have none. Its competing phases and elements may have used any of our builds. Put on one zero, their energies agreed within 0.13 meV per atom in nine of ten, but about one magnetic run in fifty ended in another state."}, "notes": ["The moments are spins alone, and a site's is that within a sphere whose radius is about 0.4 of its atom's shortest bond. That holds only a third to three quarters of a 4d or 5d ion's spin."], "caution": "Some of these results are doubtful; see the notes after them.", "structure": {"cell": {"a": 6.552, "c": 9.453}, "sites": [["Rb", "2b", 0, 0, 0], ["K", "2c", "1/3", "2/3", 0.25], ["Nb", "2d", "2/3", "1/3", 0.25], ["F", "12i", 0.0726, 0.4074, 0.6417]], "relaxed_in": "r²SCAN", "starting_structure": "a calculated one from the Alexandria database"}, "values": {"magnetic_order": "ferromagnetic", "kind_of_order_is_decided_in_this_method": false, "net_moment_μB_per_formula_unit": 1.0, "magnetisation_T": 0.066, "site_moments_μB": {"Nb": 0.48}, "list_of_orders": [{"order": "spins opposed in 2/3 of the Nb–Nb pairs at 6.05 Å and 2/3 at 6.55 Å", "energy_meV_per_magnetic_atom": -0.1}, {"order": "spins opposed in 1/3 of the Nb–Nb pairs at 6.05 Å and 2/3 at 6.55 Å", "energy_meV_per_magnetic_atom": -0.1}, {"order": "spins opposed in half of the Nb–Nb pairs at 6.05 Å and 2/3 at 6.55 Å", "energy_meV_per_magnetic_atom": -0.1}, {"order": "spins opposed in all of the Nb–Nb pairs at 6.05 Å and none at 6.55 Å", "energy_meV_per_magnetic_atom": 0.0}, {"order": "parallel spins", "energy_meV_per_magnetic_atom": 0}]}, "ground_state": {"method": "r²SCAN", "program": "dft", "energy_above_hull_meV_per_atom": 39}, "notes_on_the_results": {"notes": ["By their coarse meshes of k-points, the list's energies can be several meV off.", "The lowest orders that were compared lie within 1 meV per magnetic atom of each other, so in this method the crystal would order only below about 10 K, if at all, unless other pairs of spins couple more strongly.", "The magnetic order is undecided, since the lowest states are too close to rank with confidence. One of them has opposed spins and no net moment, and the values are for another.", "This is the lowest state found from seven collinear starts. The list's distances and energies, per Nb, are from rougher runs with fewer k-points, on the structure relaxed from parallel spins. The differences below zero are too small for those runs to tell, and the lowest had no final run. The list leaves out further states, from 0.0 up.", "Without a U, the gap in r²SCAN of a compound with moments on an open d shell can be several times too narrow."]}}